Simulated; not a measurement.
{"formula": "NpOs2", "space_group": "Fd-3m", "property": "surface energy and work function", "of": {"face": "(1 0 0)", "termination": "half a plane of Os, with Np at 0.95 Å beneath it as cut"}, "method": {"name": "r²SCAN on a slab", "program": "dft", "known_error": "In our r²SCAN tests on four faces of Fe and Ni, work functions were 0.25 to 1.0 eV too low, and Fe's mean surface energy matched measurement; other magnets' are untested."}, "notes": ["The slab was started in the crystal's magnetic order, and no other was tried at the face.", "Its f electrons can settle in other orbitals than the crystal's, which isn't checked directly. In our tests that moved a metal's surface energy by about 0.1 J/m², and made an oxide's far too high.", "The surface stress is rough: in our test on one face of a metal, it went from 0.8 to 1.9 N/m with the mesh and the thickness.", "The moments are sizes, for each element's outermost atoms, however deep those lie. Each is within a sphere whose radius is about 0.4 of its atom's shortest bond, so a change in that bond at the face changes the value by that alone.", "The cut leaves half of one plane on each side, and a face that ends in a whole plane can have very different values.", "The cut breaks 35.1 Np–Os (3.13 Å), 21.0 Os–Os (2.67 Å) and 7.0 Np–Np (3.27 Å) bonds per nm², for the two new faces together.", "The slab is bare and stoichiometric. A learned potential (PET-OMat) chose its cut and starting positions, from which r²SCAN relaxed it. A reconstruction may have been missed, and no other thickness was tried.", "The values leave out spin–orbit coupling.", "The remaining notes are on the crystal's structure and ground state.", "A real form can lie above another if it is made at high pressure or temperature. DFT can also misrank two forms, as r²SCAN puts rutile above anatase, and hcp Co above bcc.", "A partly filled 5f shell has several states in r²SCAN, and a calculation can end in one that is up to 0.1 eV per atom above the lowest, with another gap and another ranking of the magnetic orders. In our tests, r²SCAN's volumes for metals with moments on uranium, plutonium or americium ran from 6% too small to 15% too large.", "The ground state's moments on neptunium are the spins alone, without the orbital moments that spin–orbit coupling brings. The real moments on neptunium, and their order, may be quite different, and in many such metals they vanish.", "DFT can miss strong correlation in the 5f bands of neptunium, so the real states at the Fermi level may be quite different.", "r²SCAN can give a metal moments that are too large, or that the real one lacks, and can choose the wrong order."], "caution": "The crystal's structure or ground state is in some doubt; see the notes after the results.", "values": {"surface_energy_J_per_m2": 2.51, "work_function_eV": 3.32, "tensile_surface_stress_averaged_over_directions_N_per_m": 1.9, "outer_atoms_move_out_from_slab_middle_A": {"Os": -0.52}, "moment_within_spheres_of_topmost_atoms_μB": {"Os": 0.54, "Np": 3.65}, "their_moment_within_spheres_in_the_crystal_μB": {"Os": 0.33, "Np": 3.43}}, "structure": {"origin_choice": 2, "cell": {"a": 7.554}, "sites": [["Np", "8a", 0.125, 0.125, 0.125], ["Os", "16d", 0.5, 0.5, 0.5]], "relaxed_in": "r²SCAN", "starting_structure": "a measured one from the Crystallography Open Database", "slab": {"atoms": 18, "thickness_A": 11.3, "surface_cell": {"a": 5.34, "b": 5.34, "gamma": 90.0}}}, "ground_state": {"method": "r²SCAN", "program": "dft", "energy_above_hull_meV_per_atom": 14, "magnetic_order": "ferromagnetic"}, "notes_on_the_results": {"notes": ["Another cut of this face gives 2.43 J/m², as the mean of its two sides.", "Another cut of this face gives 2.33 J/m².", "The remaining notes are on the crystal's structure and ground state.", "The crystal lies 14 meV per atom above another structure of this formula, one built by analogy with a form of CeOs₂, in space group P6_3/mmc."]}, "run_times": {"this_property": ["The learned potential PET-OMat, screening and relaxations of candidate slabs, 3 runs (at most 96 atoms): from 42 s (1 face) to 5.8 min (7 faces) on 16 vCPUs (AMD EPYC), summing to 7.6 min.", "r²SCAN relaxation in a fixed cell, with its SCF unconverged, 3 runs (spin-polarised, cell with vacuum): from 26 min (30 atoms, 28 k-points) to 7.3 h (60 atoms, 16 k-points, 3 steps) on 16 vCPUs (AMD EPYC), summing to 9.2 h.", "r²SCAN relaxation in a fixed cell, unfinished (30 atoms, 28 k-points, spin-polarised, cell with vacuum): 5.0 h on 32 vCPUs (AMD EPYC).", "r²SCAN relaxation in a fixed cell, out of memory (60 atoms, 16 k-points, spin-polarised, cell with vacuum): 6 s on 32 vCPUs (AMD EPYC).", "r²SCAN relaxation in a fixed cell, 6 runs (spin-polarised, cell with vacuum): from 3.9 min (18 atoms, 49 k-points, 5 steps) to 2.6 h (36 atoms, 28 k-points, 13 steps) on 16 vCPUs (AMD EPYC), summing to 6.3 h.", "r²SCAN single point, 6 runs (spin-polarised): from 2.3 min (18 atoms, 121 k-points, cell with vacuum) to 98 min (36 atoms, 64 k-points, cell with vacuum) on 16 vCPUs (AMD EPYC), summing to 2.4 h.", "r²SCAN single point, 2 runs (6 atoms, spin-polarised): 4.5 min (1,815 k-points) and 6.2 min (2,178 k-points) on 4 vCPUs (AMD EPYC).", "r²SCAN single point, 2 runs (spin-polarised, cell with vacuum): 19 min (18 atoms, 121 k-points) and 74 min (36 atoms, 66 k-points) on 32 vCPUs.", "r²SCAN single point, with its SCF unconverged (36 atoms, 66 k-points, spin-polarised, cell with vacuum): 76 min on 16 vCPUs (AMD EPYC).", "Together these used 519 vCPU-hours.", "These runs were for 8 cuts of its faces together."]}}